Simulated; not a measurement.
{"formula": "Zr11Co4Ga9", "space_group": "Cmmm", "property": "electric field gradients and quadrupole couplings", "method": {"name": "r²SCAN", "program": "dft", "known_error": "In our tests on 74 crystals, 83 quadrupole couplings of various elements lay typically 10% from the measured ones, and within 25% four times in five, though small ones can be far off."}, "notes": ["The gradients are for atoms at rest. Vzz is the tensor's principal value of largest size. A coupling is the size of eQVzz/h, for the isotope's tabulated quadrupole moment Q (Stone, IAEA, INDC(NDS)-0833, 2021). A site's number counts its element's sites in the structure's order.", "The remaining notes are on the crystal's structure and ground state.", "r²SCAN puts the magnetic metals Cr, Fe and Co too low in energy beside many of their compounds, so one that has been made can seem unstable, most of all where that element is among its competing phases."], "caution": "Some of these results are doubtful; see the notes after them.", "values": {"sites": {"Zr1": {"Vzz_1e21_V_per_m2": -5.23, "asymmetry": 0.69, "isotope": "91Zr", "quadrupole_coupling_size_MHz": 22.3, "highest_NQR_line_MHz": 6.2}, "Zr2": {"Vzz_1e21_V_per_m2": 9.26, "asymmetry": 0.36, "isotope": "91Zr", "quadrupole_coupling_size_MHz": 39.4, "highest_NQR_line_MHz": 11.5}, "Zr3": {"Vzz_1e21_V_per_m2": -1.65, "asymmetry": 0.9, "isotope": "91Zr", "quadrupole_coupling_size_MHz": 7.01, "highest_NQR_line_MHz": 1.89}, "Zr4": {"Vzz_1e21_V_per_m2": 9.27, "asymmetry": 0.32, "isotope": "91Zr", "quadrupole_coupling_size_MHz": 39.5, "highest_NQR_line_MHz": 11.6}, "Zr5": {"Vzz_1e21_V_per_m2": 2.77, "asymmetry": 0.3, "isotope": "91Zr", "quadrupole_coupling_size_MHz": 11.8, "highest_NQR_line_MHz": 3.48}, "Co": {"Vzz_1e21_V_per_m2": 6.11, "asymmetry": 0.2, "isotope": "59Co", "quadrupole_coupling_size_MHz": 62.1, "highest_NQR_line_MHz": 13.3}, "Ga1": {"Vzz_1e21_V_per_m2": 4.1, "asymmetry": 0.04, "Vzz_axis": "along c", "isotope": "69Ga", "quadrupole_coupling_size_MHz": 17.0, "highest_NQR_line_MHz": 8.48}, "Ga2": {"Vzz_1e21_V_per_m2": 4.95, "asymmetry": 0.9, "Vzz_axis": "along c", "isotope": "69Ga", "quadrupole_coupling_size_MHz": 20.5, "highest_NQR_line_MHz": 11.5}, "Ga3": {"Vzz_1e21_V_per_m2": -6.11, "asymmetry": 0.46, "Vzz_axis": "towards a neighbouring Co", "isotope": "69Ga", "quadrupole_coupling_size_MHz": 25.3, "highest_NQR_line_MHz": 13.1}}}, "structure": {"cell": {"a": 13.017, "b": 19.721, "c": 3.276}, "sites": [["Zr", "2a", 0, 0, 0], ["Zr", "4g", 0.3133, 0, 0], ["Zr", "4i", 0, 0.1598, 0], ["Zr", "4i", 0, 0.3767, 0], ["Zr", "8p", 0.238, 0.1717, 0], ["Co", "8q", 0.1567, 0.397, 0.5], ["Ga", "2c", 0.5, 0, 0.5], ["Ga", "8q", 0.1034, 0.2665, 0.5], ["Ga", "8q", 0.1476, 0.0704, 0.5]], "relaxed_in": "r²SCAN", "starting_structure": "a calculated one from the Alexandria database"}, "ground_state": {"method": "r²SCAN", "program": "dft", "energy_above_hull_meV_per_atom": 71, "magnetic_order": "none"}, "notes_on_the_results": {"notes": ["By Löwdin's projections, Ga1's p orbital along the axis of Vzz holds 0.76 electrons, and the two across it 0.92 each on average; Ga2's p orbital along the axis of Vzz holds 0.75 electrons, and the two across it 0.87 each on average; Ga3's p orbital along the axis of Vzz holds 0.90 electrons, and the two across it 0.78 each on average. These counts move charge from anions to cations, so they compare only between sites with like neighbours, and to about 0.03 electron. In our tests an imbalance of under 0.2 electron followed the gradient poorly.", "At Zr1, Zr2, Zr3, Zr4, Zr5 and Co, a coarser mesh of k-points may change the gradient by up to a quarter, or by 0.04 × 10²¹ V/m² where it is small.", "Where the asymmetry is near 1, Vzz's sign and axis say little."]}, "run_times": {"this_property": ["r²SCAN single point with electric field gradients, 2 runs (24 atoms): 25 s (216 k-points) and 48 s (480 k-points) on 16 vCPUs (Intel Xeon).", "r²SCAN single point (24 atoms, 216 k-points): 42 s on 16 vCPUs (Intel Xeon).", "Together these used 31 vCPU-minutes."]}}